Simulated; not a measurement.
{"series": "Guests on Si's site in MoSi2 (P6_222)", "what_changes": "the guest", "about": "These values are gathered from the members' own records, and the series may have further members that aren't given here. A pair of members is compared in the methods that have both. The methods disagree on it if two put it in opposite orders, each by more than any stated margin, and it's otherwise too close to tell if one is within that margin. Signs are counted likewise. A percentage is null where the mean size is within the margin. Agreement between methods doesn't show that they're right.", "quantities": [{"quantity": "the donor level, at which it stops being positive, in eV below the conduction-band bottom", "methods_and_checks": ["Each member is one guest atom in a supercell at one k-point, corrected for the cell's size, and usually by a larger cell in r²SCAN, which in narrow gaps has four. With VASP its structures were searched for in PBEsol and relaxed in r²SCAN, with rVV10 where that is named. The hybrids HSE06 and DD-RSH-CAM, in our DFT code, start mainly from those and from each other's, and r²SCAN's levels are set against HSE06's band edges, so the three aren't independent. Spin–orbit coupling is left out. Where an element has several sites, members may be on different ones. A value that isn't settled is left out, and the members' own records have further doubts. On 104 measured levels r²SCAN was 14% of the gap off on average, which passed our mark. It missed on 3d metals on a site and in Ge. On 105 measured levels HSE06 was 13% of the gap off on average, which passed our mark. It missed on 3d metals on a site, on interstitials and in Ge. On 98 measured levels DD-RSH-CAM was 16% of the gap off on average, which passed our mark. It missed on 3d metals on a site, on interstitials, in Ge, on single acceptors, on interstitial hydrogen and on 3d metals. The tests of the method as it's run here weren't blind: the calculation, and our rules for which values count, were refined after results on those cases had been seen, though nothing was fitted to them. In earlier blind tests against measurement, all three passed our mark on hydrogen and missed it on single donors, and r²SCAN passed it on 3d metals and missed it on single acceptors. A level in the gap is never negative, so the tally of signs says nothing here."], "members": [{"member": "B", "note": "None was found in each method."}, {"member": "N", "note": "None is counted, though there may be one, in r²SCAN. It isn't settled in HSE06 and DD-RSH-CAM."}, {"member": "P", "note": "A hydrogen-like model gives it in each method.", "r²SCAN": 0.0, "HSE06": 0.0, "DD-RSH-CAM": 0.0}, {"member": "S", "note": "It is (+2/0) in HSE06 and DD-RSH-CAM.", "r²SCAN": 0.3, "HSE06": 0.38, "DD-RSH-CAM": 0.28}, {"member": "Cl", "note": "None is counted, though there may be one, in r²SCAN. It isn't settled in HSE06 and DD-RSH-CAM."}, {"member": "Ge", "note": "None was found in each method."}, {"member": "As", "note": "A hydrogen-like model gives it in each method.", "r²SCAN": 0.0, "HSE06": 0.0, "DD-RSH-CAM": 0.0}, {"member": "Se", "r²SCAN": 0.24, "HSE06": 0.26, "DD-RSH-CAM": 0.19}, {"member": "Sn", "note": "None was found in each method."}, {"member": "Sb", "note": "A hydrogen-like model gives it in each method.", "r²SCAN": 0.0, "HSE06": 0.0, "DD-RSH-CAM": 0.0}, {"member": "Te", "note": "A hydrogen-like model gives it in r²SCAN. A spread carrier makes it less sure in DD-RSH-CAM. It isn't settled in HSE06.", "r²SCAN": 0.0, "DD-RSH-CAM": 0.01}, {"member": "I", "note": "It is (+1/−1) in HSE06 and DD-RSH-CAM. It isn't settled in r²SCAN.", "HSE06": 0.16, "DD-RSH-CAM": 0.07}, {"member": "Bi", "note": "A hydrogen-like model gives it in r²SCAN and DD-RSH-CAM. A spread carrier makes it less sure in HSE06.", "r²SCAN": 0.0, "HSE06": 0.03, "DD-RSH-CAM": 0.0}], "agreement": {"margin": 0.05, "all methods": {"on_each_member's_sign": {"agree": 3, "disagree": 0, "too_close_to_tell": 5}, "on_each_pair's_order": {"agree": 17, "disagree": 0, "too_close_to_tell": 10}}, "r²SCAN against DD-RSH-CAM": {"on_each_member's_sign": {"agree": 2, "disagree": 0, "too_close_to_tell": 5}, "on_each_pair's_order": {"agree": 11, "disagree": 0, "too_close_to_tell": 10}, "mean_difference": 0.00857, "mean_absolute_difference_as_percent_of_the_mean_size": 16.7, "mean_absolute_difference_in_changes_between_members_as_percent_of_their_mean_size": 17.9}, "HSE06 against DD-RSH-CAM": {"on_each_member's_sign": {"agree": 3, "disagree": 0, "too_close_to_tell": 4}, "on_each_pair's_order": {"agree": 15, "disagree": 0, "too_close_to_tell": 6}, "mean_difference": 0.0414, "mean_absolute_difference_as_percent_of_the_mean_size": 53.7, "mean_absolute_difference_in_changes_between_members_as_percent_of_their_mean_size": 42.6}}}, {"quantity": "the acceptor level, at which it turns negative, in eV above the valence-band top", "methods_and_checks": ["Each member is one guest atom in a supercell at one k-point, corrected for the cell's size, and usually by a larger cell in r²SCAN, which in narrow gaps has four. With VASP its structures were searched for in PBEsol and relaxed in r²SCAN, with rVV10 where that is named. The hybrids HSE06 and DD-RSH-CAM, in our DFT code, start mainly from those and from each other's, and r²SCAN's levels are set against HSE06's band edges, so the three aren't independent. Spin–orbit coupling is left out. Where an element has several sites, members may be on different ones. A value that isn't settled is left out, and the members' own records have further doubts. On 104 measured levels r²SCAN was 14% of the gap off on average, which passed our mark. It missed on 3d metals on a site and in Ge. On 105 measured levels HSE06 was 13% of the gap off on average, which passed our mark. It missed on 3d metals on a site, on interstitials and in Ge. On 98 measured levels DD-RSH-CAM was 16% of the gap off on average, which passed our mark. It missed on 3d metals on a site, on interstitials, in Ge, on single acceptors, on interstitial hydrogen and on 3d metals. The tests of the method as it's run here weren't blind: the calculation, and our rules for which values count, were refined after results on those cases had been seen, though nothing was fitted to them. In earlier blind tests against measurement, all three passed our mark on hydrogen and missed it on single donors, and r²SCAN passed it on 3d metals and missed it on single acceptors. A level in the gap is never negative, so the tally of signs says nothing here."], "members": [{"member": "B", "note": "A hydrogen-like model gives it in each method.", "r²SCAN": 0.0, "HSE06": 0.0, "DD-RSH-CAM": 0.0}, {"member": "P", "note": "None is counted, though there may be one, in each method."}, {"member": "S", "note": "It is (0/−2) in r²SCAN. It isn't settled in HSE06 and DD-RSH-CAM.", "r²SCAN": 0.49}, {"member": "Ge", "note": "None was found in each method."}, {"member": "As", "note": "None is counted, though there may be one, in each method."}, {"member": "Se", "note": "None was found in each method."}, {"member": "Sn", "note": "None was found in each method."}, {"member": "Sb", "note": "None is counted, though there may be one, in each method."}, {"member": "Te", "note": "None is counted, though there may be one, in r²SCAN and DD-RSH-CAM. It isn't settled in HSE06."}, {"member": "I", "note": "It is (+1/−1) in HSE06 and DD-RSH-CAM. It isn't settled in r²SCAN.", "HSE06": 0.38, "DD-RSH-CAM": 0.29}, {"member": "Bi", "note": "None is counted, though there may be one, in each method."}]}, {"quantity": "formation energy from the elements at 0 K, with the Fermi level in mid-gap, in eV", "methods_and_checks": ["The guest comes from its element at 0 K, and any atom that it replaces returns to its own, so no compound limits their chemical potentials. The Fermi level is in the middle of HSE06's gap, and each method has its own lowest charge there. The elements have r²SCAN's structures and magnetic orders in each method, but for weak moments and moves worth under 0.05 eV, and any change that r²SCAN found in a larger supercell is added in each. Unless it's noted otherwise, the r²SCAN and rev-vdW-DF2 values are VASP's, shifted by our DFT code's difference from it on single points in r²SCAN. The HSE06 value comes from the same code and supercells as its levels, with no dispersion forces. The rev-vdW-DF2 value comes from single points in VASP on r²SCAN's structures and spins, at each charge within 0.5 eV of the lowest in r²SCAN. HSE06's and rev-vdW-DF2's formation energies haven't been checked against measurements."], "members": [{"member": "B", "r²SCAN": 1.02, "HSE06": 1.1, "rev-vdW-DF2": 0.78}, {"member": "N", "r²SCAN": 2.52, "rev-vdW-DF2": 1.81}, {"member": "P", "r²SCAN": 0.93, "HSE06": 0.98, "rev-vdW-DF2": 0.87}, {"member": "S", "r²SCAN": 2.74, "rev-vdW-DF2": 2.32}, {"member": "Cl", "note": "The charge in mid-gap is −1 in r²SCAN, −3 in rev-vdW-DF2.", "r²SCAN": 4.36, "rev-vdW-DF2": 3.68}, {"member": "Ge", "r²SCAN": 0.74, "HSE06": 0.7, "rev-vdW-DF2": 0.69}, {"member": "As", "r²SCAN": 1.63, "HSE06": 1.62, "rev-vdW-DF2": 1.6}, {"member": "Se", "note": "The charge in mid-gap is +1 in r²SCAN, +2 in HSE06, 0 in rev-vdW-DF2.", "r²SCAN": 3.29, "HSE06": 3.37, "rev-vdW-DF2": 2.93}, {"member": "Br", "note": "The charge in mid-gap is +1 in r²SCAN, −1 in rev-vdW-DF2.", "r²SCAN": 5.93, "rev-vdW-DF2": 5.3}, {"member": "Sn", "r²SCAN": 2.21, "HSE06": 2.14, "rev-vdW-DF2": 2.18}, {"member": "Sb", "r²SCAN": 2.97, "HSE06": 2.88, "rev-vdW-DF2": 3.1}, {"member": "Te", "r²SCAN": 4.39, "rev-vdW-DF2": 4.46}, {"member": "I", "note": "The charge in mid-gap is +3 in r²SCAN, −1 in rev-vdW-DF2.", "r²SCAN": 7.47, "rev-vdW-DF2": 7.12}, {"member": "Bi", "r²SCAN": 4.82, "HSE06": 4.7, "rev-vdW-DF2": 4.81}], "agreement": {"margin": 0.1, "all methods": {"on_each_member's_sign": {"agree": 14, "disagree": 0}, "on_each_pair's_order": {"agree": 86, "disagree": 2, "too_close_to_tell": 3}}, "rev-vdW-DF2 against r²SCAN": {"on_each_member's_sign": {"agree": 14, "disagree": 0}, "on_each_pair's_order": {"agree": 86, "disagree": 2, "too_close_to_tell": 3}, "mean_difference": -0.241, "mean_absolute_difference_as_percent_of_the_mean_size": 8.4, "mean_absolute_difference_in_changes_between_members_as_percent_of_their_mean_size": 14.4}, "HSE06 against r²SCAN": {"on_each_member's_sign": {"agree": 8, "disagree": 0}, "on_each_pair's_order": {"agree": 27, "disagree": 0, "too_close_to_tell": 1}, "mean_difference": -0.015, "mean_absolute_difference_as_percent_of_the_mean_size": 3.1, "mean_absolute_difference_in_changes_between_members_as_percent_of_their_mean_size": 5.6}}}, {"quantity": "its charge with the Fermi level in mid-gap", "methods_and_checks": ["Each member is one guest atom in a supercell at one k-point, corrected for the cell's size, and usually by a larger cell in r²SCAN, which in narrow gaps has four. With VASP its structures were searched for in PBEsol and relaxed in r²SCAN, with rVV10 where that is named. The hybrids HSE06 and DD-RSH-CAM, in our DFT code, start mainly from those and from each other's, and r²SCAN's levels are set against HSE06's band edges, so the three aren't independent. Spin–orbit coupling is left out. Where an element has several sites, members may be on different ones. A value that isn't settled is left out, and the members' own records have further doubts. On 104 measured levels r²SCAN was 14% of the gap off on average, which passed our mark. It missed on 3d metals on a site and in Ge. On 105 measured levels HSE06 was 13% of the gap off on average, which passed our mark. It missed on 3d metals on a site, on interstitials and in Ge. On 98 measured levels DD-RSH-CAM was 16% of the gap off on average, which passed our mark. It missed on 3d metals on a site, on interstitials, in Ge, on single acceptors, on interstitial hydrogen and on 3d metals. The tests of the method as it's run here weren't blind: the calculation, and our rules for which values count, were refined after results on those cases had been seen, though nothing was fitted to them. In earlier blind tests against measurement, all three passed our mark on hydrogen and missed it on single donors, and r²SCAN passed it on 3d metals and missed it on single acceptors. In the tallies, a charge of 0 or two equal charges count as too close to tell."], "members": [{"member": "B", "r²SCAN": -1.0, "HSE06": -1.0, "DD-RSH-CAM": -1.0}, {"member": "N", "r²SCAN": -5.0}, {"member": "P", "r²SCAN": 1.0, "HSE06": 1.0, "DD-RSH-CAM": 1.0}, {"member": "S", "r²SCAN": 0.0}, {"member": "Cl", "r²SCAN": -1.0}, {"member": "Ge", "r²SCAN": 0.0, "HSE06": 0.0, "DD-RSH-CAM": 0.0}, {"member": "As", "r²SCAN": 1.0, "HSE06": 1.0, "DD-RSH-CAM": 1.0}, {"member": "Se", "r²SCAN": 1.0, "HSE06": 1.0, "DD-RSH-CAM": 0.0}, {"member": "Br", "r²SCAN": 1.0}, {"member": "Sn", "r²SCAN": 0.0, "HSE06": 0.0, "DD-RSH-CAM": 0.0}, {"member": "Sb", "r²SCAN": 1.0, "HSE06": 1.0, "DD-RSH-CAM": 1.0}, {"member": "Te", "r²SCAN": 2.0, "DD-RSH-CAM": 2.0}, {"member": "I", "r²SCAN": 3.0, "DD-RSH-CAM": 2.0}, {"member": "Bi", "r²SCAN": 1.0, "HSE06": 1.0, "DD-RSH-CAM": 1.0}], "agreement": {"all methods": {"on_each_member's_sign": {"agree": 7, "disagree": 0, "too_close_to_tell": 3}, "on_each_pair's_order": {"agree": 31, "disagree": 0, "too_close_to_tell": 14}}, "DD-RSH-CAM against r²SCAN": {"on_each_member's_sign": {"agree": 7, "disagree": 0, "too_close_to_tell": 3}, "on_each_pair's_order": {"agree": 31, "disagree": 0, "too_close_to_tell": 14}, "mean_difference": -0.2, "mean_absolute_difference_as_percent_of_the_mean_size": 18.2, "mean_absolute_difference_in_changes_between_members_as_percent_of_their_mean_size": 29.1}, "HSE06 against r²SCAN": {"on_each_member's_sign": {"agree": 6, "disagree": 0, "too_close_to_tell": 2}, "on_each_pair's_order": {"agree": 17, "disagree": 0, "too_close_to_tell": 11}, "mean_difference": 0.0, "mean_absolute_difference_as_percent_of_the_mean_size": 0.0, "mean_absolute_difference_in_changes_between_members_as_percent_of_their_mean_size": 0.0}}}, {"quantity": "the distance from the guest to its nearest atom at that charge, in Å", "methods_and_checks": ["It is VASP's, in the first supercell, after a search in PBEsol, and wasn't checked against measurement. Each functional relaxes from the last one's structure, and stops once it's predicted to gain under 8 meV more (16 in r²SCAN, after its first step), so distances may be a few hundredths of an Å off its own minimum, or still the last one's."], "members": [{"member": "B", "r²SCAN": 2.42}, {"member": "N", "r²SCAN": 1.74}, {"member": "P", "r²SCAN": 2.52}, {"member": "S", "r²SCAN": 2.43}, {"member": "Cl", "r²SCAN": 2.44}, {"member": "Ge", "r²SCAN": 2.58}, {"member": "As", "r²SCAN": 2.56}, {"member": "Se", "r²SCAN": 2.58}, {"member": "Br", "r²SCAN": 2.51}, {"member": "Sn", "r²SCAN": 2.65}, {"member": "Sb", "r²SCAN": 2.63}, {"member": "Te", "r²SCAN": 2.61}, {"member": "I", "r²SCAN": 2.61}, {"member": "Bi", "r²SCAN": 2.66}]}]}